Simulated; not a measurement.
{"formula": "Mg3HgTe4", "space_group": "P-43m", "property": "dielectric response", "method": {"name": "r²SCAN perturbation theory for the field, and r²SCAN+rVV10 finite displacements for the vibrations, at 0 K", "program": "dft", "known_error": "In our tests against measurements, in r²SCAN, electronic permittivities of main-group and closed-shell compounds were typically 4% too high (65 crystals), and static ones under 20 were 4% off (85, mostly measured at room temperature)."}, "notes": ["The indices and the reflectance, at normal incidence, hold well below the gap and above the vibrations, and the polarisability is by Clausius and Mossotti's relation.", "Tensors have x along a and y in the plane of a and b, and a Born tensor is that of the atom at its site's listed position, with a row for each direction of the field.", "The listed frequencies are harmonic, at Γ and transverse, with each degenerate set given once. Stability away from Γ wasn't calculated.", "The static permittivity is for a cell that keeps its shape, so it leaves out any part from a piezoelectric strain.", "The values leave out spin–orbit coupling.", "The remaining notes are on the crystal's structure and ground state.", "The gap in r²SCAN+rVV10 is typically 20 to 30% too narrow, by our tests.", "With spin–orbit coupling a gap in r²SCAN+rVV10 is usually too narrow, so it needn't be nearer the real one than the gap without."], "values": {"static_permittivity": 9.99, "electronic_permittivity": 6.3, "ionic_permittivity": 3.69, "refractive_index": 2.51, "principal_refractive_indices": [2.51, 2.51, 2.51], "birefringence": 0.0, "reflectance_below_the_gap": 0.185, "electronic_polarisability_Å3_per_formula_unit": 41.1, "static_permittivity_tensor": [[9.99, 0, 0], [0, 9.99, 0], [0, 0, 9.99]], "electronic_permittivity_tensor": [[6.3, 0, 0], [0, 6.3, 0], [0, 0, 6.3]], "born_charges_e": [{"site": "Mg", "mean": 1.93, "tensor": [[1.57, 0, 0], [0, 2.11, 0], [0, 0, 2.11]]}, {"site": "Hg", "mean": 2.59}, {"site": "Te", "mean": -2.09, "tensor": [[-2.09, -0.16, -0.16], [-0.16, -2.09, -0.16], [-0.16, -0.16, -2.09]]}], "infrared_active_frequencies_cm-1": [31, 118, 247, 270], "permittivity_that_each_adds": [1.08, 0.97, 1.44, 0.2], "other_optical_frequencies_cm-1": [55, 124, 125, 234], "highest_polar_longitudinal_frequency_cm-1": 285}, "structure": {"cell": {"a": 6.46}, "sites": [["Mg", "3c", 0, 0.5, 0.5], ["Hg", "1a", 0, 0, 0], ["Te", "4e", 0.2538, 0.2538, 0.2538]], "relaxed_in": "r²SCAN+rVV10", "starting_structure": "a calculated one, made by putting other elements into a structure from the Materials Project or the Crystallography Open Database and relaxing it with the learned potential PET-OMat"}, "ground_state": {"method": "r²SCAN+rVV10", "program": "dft", "energy_above_hull_meV_per_atom": 10, "magnetic_order": "none"}, "notes_on_the_results": {"notes": ["Of the 3.69 that the ions add to the mean permittivity, 1.44 comes from the vibration at 247 cm⁻¹ (kinetic energy 84% Mg and 16% Te), 1.08 from that at 31 cm⁻¹ (48% Te and 43% Hg) and 0.97 from that at 118 cm⁻¹ (69% Te and 31% Hg). The polar vibrations' mean frequency, weighted by what each adds and taken over inverse squares, is 55 cm⁻¹.", "The lowest optical vibration's kinetic energy is 48% Te and 43% Hg, and the highest one's 97% Mg."]}, "run_times": {"this_property": ["r²SCAN+rVV10 finite-difference Γ-point phonons with their ground state (8 atoms, 54 k-points): 86 s on 16 vCPUs (Intel Xeon).", "r²SCAN DFPT permittivity and Born charges with their ground state (8 atoms, 54 k-points, 96-point k-mesh for the field's response in a reduced basis): 2.9 min on 4 vCPUs (Intel Xeon).", "Together these used 35 vCPU-minutes."]}}